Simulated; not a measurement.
{"formula": "CeAuSn", "space_group": "P6_3mc", "property": "band gap", "method": {"name": "HSE06, without phonons or spin–orbit coupling", "program": "dft", "known_error": "In our tests HSE06 closed several narrow gaps, of up to 0.3 eV, and an optical one of 0.75 eV. A zero can also be false where the real crystal has a lower symmetry."}, "notes": ["The remaining notes are on the crystal's structure and ground state.", "r²SCAN leaves the 4f electron of trivalent Ce at the Fermi level, which can make an insulator a metal. A partly filled 4f shell has several states in r²SCAN, and a calculation can end in one that is up to 0.1 eV per atom above the lowest.", "The ground state's two gaps alone don't show whether spin–orbit coupling has inverted the bands.", "r²SCAN can choose the wrong magnetic order, or give one to a crystal that really has none."], "caution": "Some of these results are doubtful; see the notes after them.", "values": {"band_gap_eV": 0.0}, "structure": {"cell": {"a": 4.76, "c": 7.773}, "sites": [["Ce", "2a", 0, 0, 0], ["Au", "2b", "1/3", "2/3", 0.1907], ["Sn", "2b", "1/3", "2/3", 0.7768]], "relaxed_in": "r²SCAN", "starting_structure": "a measured one from the Crystallography Open Database"}, "ground_state": {"method": "r²SCAN", "program": "dft", "energy_above_hull_meV_per_atom": 0, "band_gap_eV": 0.11, "band_gap_with_spin_orbit_eV": 0.09, "magnetic_order": "antiferromagnetic", "kind_of_order_is_decided_in_this_method": false}, "notes_on_the_results": {"notes": ["The valence and conduction bands overlap, by at least 0.42 eV.", "HSE06's state is the lower of two that were found with the d or f orbitals filled differently, by 6 meV per atom.", "The remaining notes are on the crystal's structure and ground state.", "The magnetic order is undecided, since the states that were compared may fill their orbitals differently."]}, "run_times": {"this_property": ["HSE06 single point with band energies, 2 runs (12 atoms, 45 k-points, bands at 10 k-points, spin-polarised): 8.3 to 13 min each on 16 vCPUs (AMD EPYC).", "PBEsol+U single point, 2 runs (12 atoms, 12 k-points, spin-polarised): 16 s each on 4 vCPUs (AMD EPYC).", "PBEsol+U search for the lowest filling of the orbitals (12 atoms, 12 k-points, spin-polarised, light settings): 44 s on 4 vCPUs (AMD EPYC).", "Together these used 5.7 vCPU-hours."]}}